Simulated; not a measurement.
{"formula": "MgCd4Se5", "space_group": "I-4", "property": "doping limits", "method": {"name": "r²SCAN+rVV10 supercells of the charged native defects, at one k-point, corrected for their size, and set against HSE06's band edges", "program": "VASP 6.6.1, with our DFT code for the band edges and the permittivity, and pydefect 0.10.1 for the correction", "known_error": "Where two crystals' limits differed by 0.75 eV or more, the one with the lower value had reached the higher measured carrier density in 26 of 26 p-type pairs, mostly against three oxides, and 36 of 47 n-type ones, and in wide gaps the limits can be too hopeful by 0.7 eV or more."}, "notes": ["The limits are from vacancies of Mg, Cd and Se; interstitial Mg, Cd and Se; the antisites Se on Mg, Se on Cd, Mg on Se and Cd on Se. Net charges are in brackets, with any spin. With its electrons paired, each is taken at its usual charges, or, if it has none, at growing charges of both signs, up to one that is too great for it, and beyond 4 only as far as its ions' full charges lead. Unpaired electrons are tried where one of those states has a level for them. A listed state needn't be the defect's stable one anywhere in the gap, and at a high charge may include carriers that the host traps beside it. The supercell has 50 atoms, and its images lie 9.6 Å apart. There, at one mean-value k-point, away from Γ, VASP relaxed 73 defect structures with PBEsol, and then, with r²SCAN+rVV10, each defect's best at each charge that it held. A relaxation stops, often at its first step in the second functional, once it is predicted to gain under 4 meV more in the first or 8 meV in the second, and that gain is counted. One that runs out of steps may have up to 50 meV left. The size correction (after Kumagai and Oba) uses a static permittivity of 9.0.", "A limit is the Fermi level at which the first of these native defects costs nothing, and says nothing of whether a dopant dissolves or is shallow.", "The remaining notes are on the crystal's structure and ground state.", "The gap in r²SCAN+rVV10 is typically 20 to 30% too narrow, by our tests."], "values": {"host_band_gap_eV": 1.94, "p_type_limit_above_valence_band_eV": 0.01, "n_type_limit_below_conduction_band_eV": -0.67, "growth_for_these_limits": "the best for each doping"}, "structure": {"cell": {"a": 9.589, "c": 6.065}, "sites": [["Mg", "2a", 0, 0, 0], ["Cd", "8g", 0.1003, 0.2984, 0.5008], ["Se", "2c", 0, 0.5, 0.25], ["Se", "8g", 0.0973, 0.8044, 0.757]], "relaxed_in": "r²SCAN+rVV10", "starting_structure": "a calculated one, made by putting other elements into a structure from the Materials Project or the Crystallography Open Database and relaxing it with the learned potential PET-OMat"}, "ground_state": {"method": "r²SCAN+rVV10", "program": "our DFT code", "energy_above_hull_meV_per_atom": 6, "magnetic_order": "none"}, "notes_on_the_results": {"notes": ["Aligned by the mean electrostatic potential, HSE06's valence-band top lies 0.28 eV below r²SCAN+rVV10's, and its conduction-band bottom 0.21 eV above r²SCAN+rVV10's, whose gap is 1.44 eV with the supercell's settings. The chemical potentials are bounded by the crystal's competing phases, calculated in our DFT code with r²SCAN+rVV10 at 0 K. Any lower form of its own formula is ignored. These energies put the crystal 6 meV per atom above its competing phases of other formulas, which is within the functional's error, so it is taken as level with them, which narrows the chemical potentials' range or fixes them.", "p-type limit: 0.01 eV, counted from the valence-band top into the gap. With the Fermi level there, interstitial Mg (2+) costs nothing. By HSE06's edges that is too near the edge to tell whether p-type doping is hindered. This is with chemical potentials, counted from the elements at 0 K, of −2.88 eV for Mg, −1.39 eV for Cd and −0.07 eV for Se, in equilibrium with solid CdSe from the Materials Project, solid MgSe from the Materials Project and solid MgSe₂ from the Materials Project.", "In that growth, with the Fermi level at the valence-band top, the formation energies, in the order in which the donors would pin it, are −0.02 eV for interstitial Mg (2+), 0.20 eV for interstitial Cd (2+), 0.62 eV for Se on Mg (2+), 0.77 eV for Se on Cd (2+), 0.79 eV for the Se vacancy (2+), 2.71 eV for Mg on Se (4+), 2.83 eV for Cd on Se (4+), 2.67 eV for Cd on Se (3+, spin 1/2), 0.99 eV for Se on Mg (+, spin 1/2), 2.99 eV for Mg on Se (3+, spin 1/2), 1.07 eV for Se on Cd (+, spin 1/2), 2.31 eV for Cd on Se (2+), 3.04 eV for Mg on Se (2+), 3.73 eV for Cd on Se (+, spin 1/2) and 4.68 eV for Mg on Se (+, spin 1/2). Where a defect costs more at a greater charge, by these energies it never takes that charge with the Fermi level in the gap. Interstitial Mg (2+) has 4 Se at 2.57 Å.", "n-type limit: −0.67 eV, counted from the conduction-band bottom into the gap, and so inside the band. Only with the Fermi level there would the Mg vacancy (2−) cost nothing. This is with chemical potentials, counted from the elements at 0 K, of −1.49 eV for Mg, 0.00 eV for Cd and −1.45 eV for Se, in equilibrium with elemental Cd, solid CdSe from the Materials Project and solid MgSe from the Materials Project.", "In that growth, with the Fermi level at the conduction-band bottom, the formation energies, in the order in which the acceptors would pin it, are 1.35 eV for the Mg vacancy (2−), 1.50 eV for the Cd vacancy (2−), 2.23 eV for the Se vacancy (2−), 5.07 eV for Cd on Se (3−, spin 1/2), 3.49 eV for Cd on Se (2−), 1.79 eV for the Se vacancy (−, spin 1/2), 4.05 eV for Se on Mg (2−), 4.12 eV for interstitial Se (2−), 4.56 eV for Mg on Se (2−), 2.42 eV for the Mg vacancy (−, spin 1/2), 2.59 eV for the Cd vacancy (−, spin 1/2), 2.78 eV for Cd on Se (−, spin 1/2), 3.60 eV for interstitial Se (−, spin 1/2), 3.74 eV for Mg on Se (−, spin 1/2) and 4.29 eV for Se on Mg (−, spin 1/2). Where a defect costs more at a greater charge, by these energies it never takes that charge with the Fermi level in the gap. Around the Mg vacancy (2−), its 4 nearest Se (at first 2.56 Å away) move about 0.25 Å inwards.", "Se on Mg (4+), Se on Mg (3+), Se on Cd (4+) and Se on Cd (3+) are left out, since each doesn't hold that charge here, and takes electrons from the valence band or from distant atoms. Se on Mg (4−), Se on Mg (3−), Mg on Se (4−), Mg on Se (3−) and Cd on Se (4−) are left out, since each doesn't hold that charge here, and gives electrons to the conduction band or to distant atoms. Whether a defect holds a charge was tested only in PBEsol or r²SCAN, so a state that is left out might be held with the Fermi level between r²SCAN's band edge and HSE06's. Both limits lie beyond r²SCAN's own band edges, so such a state could pin the Fermi level sooner. A hole or an electron in a wide orbital that is made of a band's own states is taken to move with that band's edge from r²SCAN to HSE06. The formation energies above include that change, which is 0.21 eV for Cd on Se (3−, spin 1/2)."]}, "run_times": {"this_property": ["Our DFT code, r²SCAN single point, 2 runs (10 atoms): 7 s (32 k-points) and 14 s (160 k-points) on 4 vCPUs (AMD EPYC).", "Our DFT code, r²SCAN single point with band energies, 2 runs (10 atoms, 32 k-points): 7 s (bands at 3 k-points) and 23 s (bands at 45 k-points) on 4 vCPUs (AMD EPYC).", "Our DFT code, HSE06 single point (10 atoms, 45 k-points): 44 s on 16 vCPUs (Intel Xeon).", "Our DFT code, r²SCAN single point with band energies (10 atoms, 81 k-points, bands at 4 k-points): 11 s on 4 vCPUs (AMD EPYC).", "Our DFT code, r²SCAN DFPT Γ-point phonons, permittivity and Born charges with their ground state (10 atoms, 48 k-points, 192-point k-mesh for the density and further k-points of its own for the field's response): 6.6 min on 4 vCPUs (Intel Xeon Platinum 8488C).", "pydefect, finite-size charge corrections, 106 runs: 2 s each on 4 vCPUs, summing to 3.5 min.", "Its runs, timed or not, include those on the perfect crystal, and any on an element, but not those behind its hull of competing phases."]}}